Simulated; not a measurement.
{"material": "Ga(010) on ZrO₂(001) (tetragonal zirconia structure)", "family": "metal films on oxides and halides", "design": {"metal": "Ga(010)", "substrate": "t-ZrO2(001)"}, "interface": "Ga(010) on ZrO₂(001) (tetragonal zirconia structure)", "metal_structure": "α-gallium", "model": "A clean film on a clean face, at 0 K. It is strained to a common cell with at least six of its atoms to a layer, and never to a smaller one or a multiple of that, even where the two lattices match, so it usually meets the face at many different sites. The work of adhesion is the work to part them, or twice the metal's surface energy if that is less. The contact angle follows from it by the Young–Dupré equation.", "method": "r²SCAN+rVV10 with PAW at 450 eV, in the DFT code. The learned potential PET-MAD searched for the face's reconstruction and the film's placing, and DFT relaxed the lowest that it found, with the ceramic's lower half held and the film's outer layers rigid. There is no dipole correction. Each material's crystal and surface energy, and an insulator's band edges, were calculated once beforehand, and aren't among this design's timed runs.", "check_against_measurements": {"summary": "The work of adhesion was compared with published wetting, mostly read at second hand (Harding 1970, Ogino 1973, Li 1992, Gladkikh 2015, and others). Nearly all is of liquid drops, whose works were divided by 0.78, the median ratio of the liquids' measured tensions to the calculated surface energies. On 46 pairs, changes were 0.73 J/m² off, against 0.84 for predicting none, but changes of substrate alone were no better than predicting none, and Fe, Co and Ni on silica came out about 1 J/m² too low. So the least change is supported only for a change of metal. A single contact angle, fitted to all pairs, does better, at 0.60. Pairs that reacted in the laboratory were left out, though some are allowed here, such as Ti on MgO. The angle was not scored, and the height and the barrier are unchecked. Three pairs that were found later, on Y₂O₃ and BaTiO₃, were missed by 0.4 to 0.6 J/m², and leave those figures nearly as they are. Only 16 of the listed crystals were compared, so the rest are unchecked, as are films of Sb, Bi and compounds.", "properties": {"work of adhesion": {"bar": "missed, with an error in a change of 0.73 J/m² where at most 0.45 was allowed, and 73% of signs right where 80% were needed", "least_change_taken_as_resolved": "0.8 J/m²"}}, "failed": {"a work of adhesion's change between two substrates": "an error in a change of 0.68 J/m², against a bar of 0.45 and 0.60 for predicting no change"}}, "caution": "Some of these results are doubtful; see the notes after them.", "work_of_adhesion_J_per_m2": 0.94, "work_to_part_J_per_m2": 0.94, "work_to_part_before_sides_relax_J_per_m2": 1.61, "work_to_part_by_PET_MAD_J_per_m2": 0.77, "given_back_as_sides_relax_J_per_m2": {"film": 0.2, "ceramic": 0.47}, "contact_angle_degrees": 107, "metal_surface_energy_J_per_m2": 1.32, "ceramic_surface_energy_mean_of_both_faces_J_per_m2": 1.67, "first_layer_above_highest_ceramic_atom_angstrom": 1.66, "first_layer_to_nearest_ceramic_atom": {"Ga–O": {"least_angstrom": 1.98, "mean_angstrom": 2.41, "film_atoms": 10, "film_atoms_near_the_least": 6, "near_means_within_angstrom": 0.35}, "Ga–Zr": {"least_angstrom": 2.94, "mean_angstrom": 3.19, "film_atoms": 10, "film_atoms_near_the_least": 7, "near_means_within_angstrom": 0.35}}, "in_the_top_angstrom_of_a_cell_of_the_bare_face": "1 O and 1 Zr", "area_angstrom2": 103.3, "film_principal_strains": [0.019, 0.0122], "angle_as_laid_between_film_shortest_in_plane_bond_and_face_shortest_repeat_degrees": 15.0, "k_mesh": [3, 3, 1], "electron_barrier_with_HSE06_edges_eV": 1.08, "ceramic_HSE06_gap_on_its_mesh_eV": 5.71, "barrier_range_over_the_middle_atoms_eV": 0.25, "barrier_definition": "The bulk's HSE06 conduction edge, lined up on the electrostatic potential at the slab's middle atoms, less the slab's r²SCAN+rVV10 Fermi level. The range is the span of those atoms' line-ups. That span is between single sites of a thin, relaxed slab, and isn't the mean's error. In 173 test designs the innermost atoms alone moved the mean by at most about 0.25 eV.", "bulk_HSE06_and_r2SCAN_edges_seconds_on_16_CPUs": 43, "crystals": ["Ga is indexed in Cmce, with a = 4.461 Å, b = 7.564 Å, c = 4.491 Å, as DFT relaxed it."], "structure_relaxed_by_PET_MAD": {"cell_angstrom": [[7.187, 7.187, 0.0], [-7.187, 7.187, 0.0], [0.0, 0.0, 31.56]], "elements": ["O", "O", "O", "O", "O", "O", "O", "O", "Zr", "Zr", "Zr", "Zr", "Zr", "Zr", "Zr", "Zr", "O", "O", "O", "O", "O", "O", "O", "O", "O", "O", "O", "O", "O", "O", "O", "O", "Zr", "Zr", "Zr", "Zr", "Zr", "Zr", "Zr", "Zr", "O", "O", "O", "O", "O", "O", "O", "O", "O", "O", "O", "O", "O", "O", "O", "O", "Zr", "Zr", "Zr", "Zr", "Zr", "Zr", "Zr", "Zr", "O", "O", "O", "O", "O", "O", "O", "O", "O", "O", "O", "O", "O", "O", "O", "O", "Zr", "Zr", "Zr", "Zr", "Zr", "Zr", "Zr", "Zr", "O", "O", "O", "O", "O", "O", "O", "O", "Ga", "Ga", "Ga", "Ga", "Ga", "Ga", "Ga", "Ga", "Ga", "Ga", "Ga", "Ga", "Ga", "Ga", "Ga", "Ga", "Ga", "Ga", "Ga", "Ga", "Ga", "Ga", "Ga", "Ga", "Ga", "Ga", "Ga", "Ga", "Ga", "Ga", "Ga", "Ga", "Ga", "Ga", "Ga", "Ga", "Ga", "Ga", "Ga", "Ga", "Ga", "Ga", "Ga", "Ga", "Ga", "Ga", "Ga", "Ga", "Ga", "Ga", "Ga", "Ga", "Ga", "Ga", "Ga", "Ga", "Ga", "Ga", "Ga", "Ga"], "positions_angstrom": [[-1.832, 3.592, 5.5], [-1.832, 7.185, 5.5], [-5.426, 7.185, 5.5], [1.761, 3.592, 5.5], [1.761, 7.185, 5.5], [1.761, 10.779, 5.5], [-1.832, 10.779, 5.5], [5.355, 7.185, 5.5], [3.556, 10.779, 6.444], [-3.631, 7.185, 6.444], [7.15, 7.185, 6.444], [-0.037, 3.592, 6.444], [-0.037, 7.185, 6.444], [-0.037, 10.779, 6.444], [3.556, 3.592, 6.444], [3.556, 7.185, 6.444], [-3.624, 5.389, 7.387], [-3.624, 8.982, 7.387], [-0.031, 1.795, 7.387], [-0.031, 5.389, 7.387], [-0.031, 8.982, 7.387], [-0.031, 12.576, 7.387], [3.563, 5.389, 7.387], [3.563, 8.982, 7.387], [-1.818, 3.592, 8.101], [-1.818, 7.186, 8.101], [-5.412, 7.186, 8.101], [1.775, 3.592, 8.101], [1.775, 7.186, 8.101], [1.775, 10.779, 8.101], [-1.818, 10.779, 8.101], [5.368, 7.186, 8.101], [-1.796, 5.389, 9.085], [-1.796, 8.983, 9.085], [-5.389, 8.983, 9.085], [1.798, 5.389, 9.085], [1.798, 8.983, 9.085], [-5.389, 5.389, 9.085], [-1.796, 12.576, 9.085], [-1.796, 1.796, 9.085], [-3.594, 5.39, 10.118], [-3.594, 8.984, 10.118], [-0.0, 1.797, 10.118], [-0.0, 5.39, 10.118], [0.0, 8.984, 10.118], [0.0, 12.577, 10.118], [3.594, 5.39, 10.118], [3.594, 8.984, 10.118], [-1.799, 3.592, 10.733], [-1.81, 7.186, 10.774], [-5.397, 7.184, 10.757], [1.792, 3.592, 10.738], [1.793, 7.185, 10.752], [1.795, 10.779, 10.736], [-1.803, 10.776, 10.726], [5.375, 7.189, 10.765], [3.609, 10.765, 11.686], [-3.598, 7.172, 11.749], [0.002, 14.347, 11.714], [0.01, 3.579, 11.686], [0.012, 7.182, 11.713], [0.007, 10.767, 11.682], [-3.58, 10.764, 11.683], [3.591, 7.172, 11.747], [-3.717, 5.346, 12.761], [-3.744, 8.997, 12.762], [-0.102, 1.788, 12.738], [-0.176, 5.37, 12.73], [-0.095, 8.983, 12.723], [-0.2, 12.551, 12.709], [3.453, 5.346, 12.756], [3.452, 8.999, 12.762], [-1.945, 3.554, 13.405], [-2.012, 7.192, 13.444], [-5.502, 7.146, 13.411], [1.598, 3.601, 13.413], [1.669, 7.164, 13.406], [1.606, 10.795, 13.399], [-1.956, 10.742, 13.388], [5.194, 7.181, 13.43], [-1.768, 5.373, 14.3], [-2.059, 9.008, 14.383], [1.521, 1.778, 14.299], [1.788, 5.364, 14.374], [1.564, 8.987, 14.303], [1.817, 12.526, 14.38], [5.376, 5.357, 14.304], [5.147, 8.982, 14.385], [-3.532, 5.586, 15.375], [-3.907, 8.75, 15.373], [-0.187, 1.236, 15.301], [-0.062, 5.924, 15.296], [-0.226, 8.584, 15.266], [-0.019, 12.95, 15.258], [3.591, 5.647, 15.354], [3.337, 8.696, 15.36], [4.3, 20.373, 17.255], [-1.413, 17.624, 16.889], [-5.625, 18.074, 16.925], [0.098, 21.689, 16.789], [-3.919, 23.206, 17.329], [-0.339, 14.215, 16.789], [1.16, 18.282, 16.894], [-3.493, 19.871, 17.334], [2.64, 22.701, 17.261], [-1.807, 25.018, 16.921], [1.799, 20.364, 18.422], [-3.578, 17.58, 18.519], [-7.472, 19.241, 18.564], [-1.96, 22.05, 18.411], [0.723, 16.298, 18.431], [-2.033, 15.528, 18.42], [-0.944, 19.594, 18.429], [-5.466, 21.021, 18.403], [0.038, 23.839, 18.562], [3.327, 18.299, 18.519], [-1.916, 14.941, 20.853], [-0.479, 19.253, 20.853], [-4.791, 20.691, 20.853], [0.959, 23.566, 20.853], [3.833, 17.816, 20.853], [5.975, 19.498, 20.853], [0.225, 16.623, 20.853], [-4.087, 18.06, 20.853], [1.663, 20.935, 20.853], [-2.649, 22.373, 20.853], [-4.072, 15.66, 22.278], [-2.635, 19.972, 22.278], [0.24, 14.222, 22.278], [-1.198, 24.284, 22.278], [1.677, 18.535, 22.278], [3.819, 20.216, 22.278], [-1.931, 17.342, 22.278], [-6.243, 18.779, 22.278], [-0.493, 21.654, 22.278], [2.382, 15.904, 22.278], [4.552, 19.972, 24.635], [-1.198, 17.097, 24.635], [-5.51, 18.535, 24.635], [0.24, 21.41, 24.635], [-4.072, 22.847, 24.635], [-0.493, 14.467, 24.635], [0.944, 18.779, 24.635], [-3.368, 20.216, 24.635], [2.382, 23.091, 24.635], [-1.931, 24.529, 24.635], [2.396, 20.691, 26.06], [-3.354, 17.816, 26.06], [-7.666, 19.253, 26.06], [-1.916, 22.128, 26.06], [0.959, 16.379, 26.06], [-2.649, 15.186, 26.06], [-1.212, 19.498, 26.06], [-5.524, 20.935, 26.06], [0.225, 23.81, 26.06], [3.1, 18.06, 26.06]]}, "structure_relaxed_by_DFT": {"cell_angstrom": [[7.187, 7.187, 0.0], [-7.187, 7.187, 0.0], [0.0, 0.0, 31.56]], "elements": ["O", "O", "O", "O", "O", "O", "O", "O", "Zr", "Zr", "Zr", "Zr", "Zr", "Zr", "Zr", "Zr", "O", "O", "O", "O", "O", "O", "O", "O", "O", "O", "O", "O", "O", "O", "O", "O", "Zr", "Zr", "Zr", "Zr", "Zr", "Zr", "Zr", "Zr", "O", "O", "O", "O", "O", "O", "O", "O", "O", "O", "O", "O", "O", "O", "O", "O", "Zr", "Zr", "Zr", "Zr", "Zr", "Zr", "Zr", "Zr", "O", "O", "O", "O", "O", "O", "O", "O", "O", "O", "O", "O", "O", "O", "O", "O", "Zr", "Zr", "Zr", "Zr", "Zr", "Zr", "Zr", "Zr", "O", "O", "O", "O", "O", "O", "O", "O", "Ga", "Ga", "Ga", "Ga", "Ga", "Ga", "Ga", "Ga", "Ga", "Ga", "Ga", "Ga", "Ga", "Ga", "Ga", "Ga", "Ga", "Ga", "Ga", "Ga", "Ga", "Ga", "Ga", "Ga", "Ga", "Ga", "Ga", "Ga", "Ga", "Ga", "Ga", "Ga", "Ga", "Ga", "Ga", "Ga", "Ga", "Ga", "Ga", "Ga", "Ga", "Ga", "Ga", "Ga", "Ga", "Ga", "Ga", "Ga", "Ga", "Ga", "Ga", "Ga", "Ga", "Ga", "Ga", "Ga", "Ga", "Ga", "Ga", "Ga"], "positions_angstrom": [[-1.832, 3.592, 5.5], [-1.832, 7.185, 5.5], [-5.426, 7.185, 5.5], [1.761, 3.592, 5.5], [1.761, 7.185, 5.5], [1.761, 10.779, 5.5], [-1.832, 10.779, 5.5], [5.355, 7.185, 5.5], [3.556, 10.779, 6.444], [-3.631, 7.185, 6.444], [7.15, 7.185, 6.444], [-0.037, 3.592, 6.444], [-0.037, 7.185, 6.444], [-0.037, 10.779, 6.444], [3.556, 3.592, 6.444], [3.556, 7.185, 6.444], [-3.624, 5.389, 7.387], [-3.624, 8.982, 7.387], [-0.031, 1.795, 7.387], [-0.031, 5.389, 7.387], [-0.031, 8.982, 7.387], [-0.031, 12.576, 7.387], [3.563, 5.389, 7.387], [3.563, 8.982, 7.387], [-1.818, 3.592, 8.101], [-1.818, 7.186, 8.101], [-5.412, 7.186, 8.101], [1.775, 3.592, 8.101], [1.775, 7.186, 8.101], [1.775, 10.779, 8.101], [-1.818, 10.779, 8.101], [5.368, 7.186, 8.101], [-1.796, 5.389, 9.085], [-1.796, 8.983, 9.085], [-5.389, 8.983, 9.085], [1.798, 5.389, 9.085], [1.798, 8.983, 9.085], [-5.389, 5.389, 9.085], [-1.796, 12.576, 9.085], [-1.796, 1.796, 9.085], [-3.594, 5.39, 10.118], [-3.594, 8.984, 10.118], [0.0, 1.797, 10.118], [0.0, 5.39, 10.118], [0.0, 8.984, 10.118], [0.0, 12.577, 10.118], [3.594, 5.39, 10.118], [3.594, 8.984, 10.118], [-1.801, 3.591, 10.704], [-1.804, 7.19, 10.736], [-5.399, 7.181, 10.731], [1.79, 3.592, 10.704], [1.792, 7.183, 10.721], [1.795, 10.78, 10.702], [-1.805, 10.776, 10.703], [5.382, 7.183, 10.727], [3.598, 10.772, 11.7], [-3.599, 7.18, 11.762], [-0.007, 14.35, 11.736], [-0.001, 3.586, 11.699], [0.007, 7.19, 11.732], [0.001, 10.772, 11.692], [-3.597, 10.769, 11.697], [3.59, 7.173, 11.76], [-3.64, 5.354, 12.731], [-3.669, 9.007, 12.734], [-0.031, 1.797, 12.713], [-0.105, 5.374, 12.709], [-0.014, 8.996, 12.699], [-0.093, 12.545, 12.702], [3.53, 5.348, 12.73], [3.545, 9.0, 12.725], [-1.849, 3.564, 13.368], [-1.923, 7.2, 13.389], [-5.42, 7.161, 13.377], [1.688, 3.605, 13.37], [1.751, 7.177, 13.356], [1.727, 10.788, 13.361], [-1.86, 10.748, 13.364], [5.29, 7.169, 13.366], [-1.726, 5.374, 14.297], [-2.006, 9.01, 14.365], [1.573, 1.794, 14.304], [1.814, 5.374, 14.358], [1.635, 8.992, 14.305], [1.854, 12.533, 14.353], [5.407, 5.356, 14.311], [5.224, 8.979, 14.356], [-3.499, 5.602, 15.322], [-3.848, 8.746, 15.326], [-0.131, 1.213, 15.249], [-0.024, 5.949, 15.246], [-0.181, 8.611, 15.222], [0.035, 12.926, 15.223], [3.596, 5.658, 15.304], [3.435, 8.684, 15.302], [4.323, 20.409, 17.211], [-1.386, 17.66, 16.823], [-5.574, 18.001, 16.881], [0.151, 21.715, 16.738], [-3.857, 23.17, 17.303], [-0.327, 14.19, 16.737], [1.203, 18.244, 16.824], [-3.519, 19.935, 17.297], [2.7, 22.689, 17.213], [-1.795, 25.09, 16.883], [1.782, 20.346, 18.366], [-3.527, 17.62, 18.483], [-7.36, 19.234, 18.553], [-1.911, 22.019, 18.368], [0.772, 16.303, 18.413], [-1.967, 15.566, 18.373], [-0.968, 19.6, 18.409], [-5.478, 21.063, 18.365], [-0.023, 23.846, 18.54], [3.343, 18.299, 18.477], [-1.912, 14.945, 20.828], [-0.475, 19.257, 20.828], [-4.787, 20.694, 20.828], [0.962, 23.569, 20.828], [3.837, 17.819, 20.828], [5.979, 19.501, 20.828], [0.229, 16.626, 20.828], [-4.083, 18.064, 20.828], [1.666, 20.939, 20.828], [-2.646, 22.376, 20.828], [-4.069, 15.663, 22.253], [-2.631, 19.976, 22.253], [0.244, 14.226, 22.253], [-1.194, 24.288, 22.253], [1.681, 18.538, 22.253], [3.823, 20.22, 22.253], [-1.927, 17.345, 22.253], [-6.239, 18.783, 22.253], [-0.49, 21.657, 22.253], [2.385, 15.908, 22.253], [4.556, 19.976, 24.61], [-1.194, 17.101, 24.61], [-5.506, 18.538, 24.61], [0.244, 21.413, 24.61], [-4.069, 22.85, 24.61], [-0.49, 14.47, 24.61], [0.948, 18.782, 24.61], [-3.364, 20.22, 24.61], [2.385, 23.095, 24.61], [-1.927, 24.532, 24.61], [2.4, 20.694, 26.035], [-3.35, 17.82, 26.035], [-7.662, 19.257, 26.035], [-1.912, 22.132, 26.035], [0.962, 16.382, 26.035], [-2.646, 15.189, 26.035], [-1.208, 19.501, 26.035], [-5.52, 20.939, 26.035], [0.229, 23.813, 26.035], [3.104, 18.064, 26.035]]}, "notes_on_the_results": {"warnings": ["Ga(010) is a costly face of α-Ga (1.32 J/m², against 0.75 for (100) by the same method), so it overstates how strongly gallium can hold."]}, "run_times": ["search of a film's placings with PET-MAD (156 atoms): 153 s on 16 vCPUs (AMD EPYC).", "r²SCAN+rVV10 relaxation of a slab, 5 runs (60 to 156 atoms): 69 to 721 s each on 16 vCPUs (AMD EPYC).", "r²SCAN+rVV10 levels of a slab (156 atoms): 229 s on 16 vCPUs (Intel Xeon)."]}